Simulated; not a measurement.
{"formula": "C5H2F4N2", "space_group": "P2_1/c", "property": "refractive index and optical absorption", "method": {"name": "r²SCAN+rVV10 by independent particles, moved to HSE06's gap, without excitons, local fields, phonons or spin–orbit coupling", "program": "dft", "known_error": "In our tests on three crystals of molecules or rare-gas atoms the refractive index was 6 to 9% too high, partly because their relaxed cells are denser than the measured ones."}, "notes": ["Local fields, which are strong in a molecule or a molecular ion, would lower the index most along its bonds, and can halve the birefringence.", "The onsets rest on HSE06's gap, which is too narrow in such crystals, and leave out excitons, which lower a real edge and so take back much of that error, or reverse it. In our two tests, that gap lay 0.3 and 0.4 eV above the measured edge of absorption.", "The remaining notes are on the crystal's structure and ground state.", "In a crystal of molecules, the gap in r²SCAN+rVV10 was typically 35 to 45% narrower than by G₀W₀ in our tests."], "structure": {"cell": {"a": 5.94, "b": 13.038, "c": 7.101, "beta": 97.33}, "sites": [["C", "4e", 0.0379, 0.0886, 0.2068], ["C", "4e", 0.0804, 0.1912, 0.1873], ["C", "4e", 0.158, 0.5568, 0.2173], ["C", "4e", 0.2354, 0.7372, 0.1914], ["C", "4e", 0.2945, 0.637, 0.165], ["H", "4e", 0.1026, 0.0991, 0.7268], ["H", "4e", 0.3561, 0.0617, 0.6499], ["N", "4e", 0.0516, 0.7345, 0.7637], ["N", "4e", 0.2078, 0.042, 0.6942], ["F", "4e", 0.1801, 0.0167, 0.1559], ["F", "4e", 0.2656, 0.2205, 0.113], ["F", "4e", 0.3669, 0.6881, 0.6382], ["F", "4e", 0.4805, 0.6136, 0.0833]], "relaxed_in": "r²SCAN+rVV10", "starting_structure": "a measured one from the Crystallography Open Database"}, "values": {"refractive_index_at_long_wavelengths": 1.7, "electronic_permittivity": 2.9, "refractive_index_at_589_nm": 1.75, "refractive_index_at_589_nm_by_polarisation": {"at 33° from c": 1.42, "at 25° from a": 1.81, "along b": 1.96}, "birefringence_at_long_wavelengths": 0.482, "birefringence_at_589_nm": 0.543, "abbe_number": 23, "onset_of_direct_absorption_at_1_per_μm_eV": 4.93, "onset_above_band_gap_eV": 0.0, "onset_of_direct_absorption_at_10_per_μm_eV": 4.94, "direct_absorption_at_589_nm_per_μm": 0, "efficiency_of_an_ideal_solar_cell_0.5_μm_thick_by_direct_absorption_percent": 0.0}, "ground_state": {"method": "r²SCAN+rVV10", "program": "dft", "energy_above_hull_meV_per_atom": 248, "magnetic_order": "none"}, "notes_on_the_results": {"notes": ["Every transition is moved up by 0.84 eV, which makes the least direct gap 4.93 eV, as in HSE06. That is also its band gap, to within 0.02 eV.", "The transition across r²SCAN+rVV10's least direct gap, at Γ, is forbidden or nearly so: its Kane energy 2|p|²/m is under 0.01 eV. The first transition at that point whose mean Kane energy is 1 eV or more lies 0.10 eV higher. But absorption is strong just above that gap, so the transition across the least direct gap doesn't describe the edge.", "Some polarisation reaches 1 per μm at 4.93 eV, and at 5.36 eV all of them do, a spread of 0.43 eV. The first polarisation lies along b and the last at 48° from c, 90° apart.", "Up to 12 eV, the mean ε₂, smoothed by 0.1 eV, has peaks of 4.3 at 5.2 eV, 5.7 at 5.9 eV, 2.1 at 9.0 eV and 0.92 at 10.4 eV.", "The remaining notes are on the crystal's structure and ground state.", "Its volume ends 10% smaller than in the measured structure from which it began. The calculation leaves out thermal and zero-point expansion."]}, "run_times": {"this_property": ["HSE06 single point with band energies (52 atoms, 12 k-points, bands at 7 k-points): 53 s on 16 vCPUs (Intel Xeon).", "r²SCAN+rVV10 single point with independent-particle optics (52 atoms, 40 k-points, 250 bands, k·p interpolation between the k-points): 69 s on 16 vCPUs (Intel Xeon).", "r²SCAN+rVV10 single point with independent-particle optics (52 atoms, 40 k-points, 1 k-point for the optics, 80 empty bands): 24 s on 16 vCPUs (Intel Xeon).", "Together these used 39 vCPU-minutes."]}}